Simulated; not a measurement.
{"formula": "RbTl2MoBr6", "space_group": "P2_1/c", "property": "orbital make-up of the electronic states", "method": {"name": "r²SCAN+U+rVV10 (U = 2.7 eV on Mo), with Löwdin's projections of the states", "program": "our DFT code", "known_error": "In our tests on eleven compounds of Cr to Ni, VASP's U, which acts on other orbitals than our DFT code's, gave the d states 1 to 9 points more of the valence edge, in one made the lowest empty state another band's, and moved the d states' centre up by up to 0.4 eV and the anion's p down by up to 0.6 in the five where those were compared, while another choice of orbitals often changes a share by 10 to 60% of itself."}, "notes": ["Our DFT code projects the states on free atoms' orbitals, made orthogonal by Löwdin's method, and our own script averages over energy, so counts and shares are approximate.", "A shell's centre is the mean energy of the middle 80% of its filled states, over all its element's atoms, and its marks are the means around their 10% and 90% points. Its count includes its share of the bonds, so a formally empty shell has one too.", "Energies are from the valence-band top, and states are counted down to −17 eV. A shell may have gaps between its marks, so its centre is a mean and needn't be a level. Weight in a distant band can pull a mark far out, and the centre too.", "The U lowers the filled states of the shell that it acts on and raises the empty ones, so these figures depend on its size.", "The shares of the highest filled and the lowest empty state are means over any states that are degenerate with them. Those within 0.3 eV can differ, since a flatter band nearby can outweigh that state.", "The rest of the states lies in shells that aren't named, such as most elements' outer s, or in no orbital, as between the atoms. Most metals' empty p shells aren't projected on, so their neighbours' counts and shares take in part of that weight.", "These states are calculated without spin–orbit coupling, which would split Br 4p, Rb 4p and Tl 6p.", "The remaining notes are on the crystal's structure and ground state.", "r²SCAN+U+rVV10 can choose the wrong magnetic order, or give one to a crystal that really has none."], "caution": "The crystal's structure or ground state is in some doubt; see the notes after the results.", "values": {"filled_shells": {"Rb 4p": {"electrons_per_atom": 6.0, "centre_eV": -9.96, "lower_mark_eV": -10.1, "upper_mark_eV": -9.9}, "Tl 6s": {"electrons_per_atom": 1.9, "centre_eV": -3.66, "lower_mark_eV": -4.9, "upper_mark_eV": -0.6}, "Tl 6p": {"electrons_per_atom": 0.8, "centre_eV": null, "lower_mark_eV": null, "upper_mark_eV": -1.0}, "Mo 4d": {"electrons_per_atom": 4.6, "centre_eV": -2.72, "lower_mark_eV": null, "upper_mark_eV": -0.5}, "Br 4p": {"electrons_per_atom": 5.4, "centre_eV": -1.96, "lower_mark_eV": -3.7, "upper_mark_eV": -0.8}}, "shares_within_0.3_eV_of_the_valence_band_top_percent": {"Br 4p": 60, "Mo 4d": 20, "Tl 6s": 17, "Tl 6p": 3, "the rest": 1}, "shares_within_0.3_eV_of_the_conduction_band_bottom_percent": {"Mo 4d": 51, "Br 4p": 26, "Tl 6p": 12, "Tl 6s": 1, "the rest": 10}, "shares_of_the_highest_filled_state_percent": {"Br 4p": 58, "Mo 4d": 20, "Tl 6s": 19, "Tl 6p": 2, "the rest": 2}, "shares_of_the_lowest_empty_state_percent": {"Mo 4d": 48, "Tl 6p": 19, "Br 4p": 19, "Tl 6s": 1, "the rest": 14}, "other_spins_edge_below_the_valence_band_top_eV": 0.39, "other_spins_edge_above_the_conduction_band_bottom_eV": 0.57, "top_and_bottom_have_opposite_spins": false}, "structure": {"cell": {"a": 7.231, "b": 8.606, "c": 12.426, "beta": 120.09}, "sites": [["Rb", "2a", 0, 0, 0], ["Tl", "4e", 0.1971, 0.0885, 0.7446], ["Mo", "2d", 0.5, 0, 0.5], ["Br", "4e", 0.156, 0.1504, 0.4618], ["Br", "4e", 0.2824, 0.7608, 0.9174], ["Br", "4e", 0.4219, 0.0734, 0.2761]], "relaxed_in": "r²SCAN+U+rVV10 (U = 2.7 eV on Mo)", "starting_structure": "a calculated one from the Alexandria database"}, "ground_state": {"method": "r²SCAN+U+rVV10", "program": "our DFT code", "energy_above_hull_meV_per_atom": 23, "magnetic_order": "ferromagnetic", "kind_of_order_is_decided_in_this_method": false}, "notes_on_the_results": {"notes": ["Part of Tl 6p lies far down, among the s bands, which pull its lower mark down to −14.3 eV, and can pull its centre too, which comes out at −4.16 eV, so neither is given as a value.", "Part of Mo 4d lies far down, among the s bands, which pull its lower mark down to −5.2 eV, so that isn't given as a value.", "The highest energy at which Rb 4p holds most of the states is −9.90 eV, and the next band begins 4.70 eV above that.", "The remaining notes are on the crystal's structure and ground state.", "The magnetic order is undecided, since the lowest states are too close to rank with confidence. The spins lie 7.2 Å or more apart and hardly couple, so they would be paramagnetic at all but the lowest temperatures.", "The gap depends on the order: in r²SCAN+U+rVV10 and on the same k-points, another state, with opposed spins and no net moment, has a gap that is 0.15 eV wider.", "The gap in r²SCAN+U+rVV10 may be too narrow, but a U on Mo or W can also open a gap in a crystal that is really a metal."]}, "run_times": {"this_property": ["Our DFT code, r²SCAN+U+rVV10 single point with density of states (20 atoms, 36 k-points, 336-point k-mesh for the density of states, spin-polarised): 3.5 min on 16 vCPUs (Intel Xeon)."]}}